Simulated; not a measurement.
{"formula": "Se", "space_group": "P3_121", "property": "self-trapping of a carrier as a small polaron", "of": {"carrier": "electron"}, "method": {"name": "r²SCAN+rVV10 supercell at one k-point, searched from several distortions in PBEsol, with the carrier's self-interaction avoided by taking its energy from an orbital of the distorted, neutral cell and its forces from a run with a twentieth of it, and corrected for the cell's size", "program": "VASP 6.6.1, with our DFT code for the permittivities, and pydefect 0.10.1 for the correction", "known_error": "In 34 cases in oxides and halides, of which only three were free holes, it agreed with measurement on whether a carrier traps itself."}, "caution": "The crystal's structure or ground state is in some doubt; see the notes after the results.", "values": {"trapping_energy_eV": 0.0}, "structure": {"cell": {"a": 4.299, "c": 5.036}, "sites": [["Se", "3a", 0.2282, 0, "1/3"]], "relaxed_in": "r²SCAN+rVV10", "starting_structure": "a measured one from the Crystallography Open Database"}, "ground_state": {"method": "r²SCAN+rVV10", "program": "our DFT code", "energy_above_hull_meV_per_atom": 0, "magnetic_order": "none"}, "notes_on_the_results": {"notes": ["The supercell has 54 atoms, and its images lie 12.5 Å apart. In that cell, at one mean-value k-point, away from Γ, VASP relaxed two starting distortions with PBEsol, and then with r²SCAN+rVV10 the lowest that stayed localised. In r²SCAN+rVV10, at that k-point, the undistorted cell's lowest empty orbital is 100% on Se, counting only what lies within spheres about the atoms, which would miss much of it if it is s-like. The electron's level is the energy of the lowest empty orbital of the distorted, neutral cell.", "A localised electron is only metastable, and costs 0.19 eV more than a free one at the conduction-band bottom. So the trapping energy is given as 0. Its level lies 0.33 eV below that edge, and the distortion costs 0.52 eV.", "The carrier is shared by two Se that were already bonded, and hold 31% of its orbital each. Their bond lengthens from 2.41 to 2.92 Å.", "These energies already include pydefect's correction for the cell's small size, mostly for the ions' polarisation beyond it. It lowers the electron's energy by 0.04 eV and deepens its level by 0.06 eV, but those parts depend on the supercell, and only the totals belong to the crystal. The correction uses a high-frequency permittivity of 9.0 to 14.2 by axis, and a static permittivity of 9.9 to 15.6 by axis.", "The remaining notes are on the crystal's structure and ground state.", "At its size, the gap in r²SCAN+rVV10 is typically 20 to 40% too narrow, by our tests, and can be under half the real one."]}, "run_times": {"this_property": ["Our DFT code, r²SCAN single point, 2 runs (3 atoms): 6 s (135 k-points) and 7 s (486 k-points) on 4 vCPUs (AMD EPYC).", "Our DFT code, r²SCAN single point with band energies, 5 runs (3 atoms, 135 k-points): from 5 s (bands at 32 k-points) to 8 s (bands at 106 k-points) on 4 vCPUs (AMD EPYC), summing to 33 s.", "Our DFT code, r²SCAN DFPT Γ-point phonons, permittivity and Born charges with their ground state (3 atoms, 288 k-points, 12×12×12 k-mesh for the density and further k-points of its own for the field's response): 79 s on 4 vCPUs (AMD EPYC).", "pydefect, finite-size charge corrections, 3 runs: 3 to 5 s each on 4 vCPUs (AMD EPYC), summing to 12 s."]}}